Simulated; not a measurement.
{"formula": "Hf2N2Se", "space_group": "P6_3/mmc", "property": "refractive index and optical absorption", "method": {"name": "r²SCAN by independent particles, moved to HSE06's gap, without excitons, local fields, phonons or spin–orbit coupling", "program": "our DFT code", "known_error": "In our tests on 54 crystals with direct gaps over 1.2 eV, it missed the refractive index measured below the gap by 3% on average, while Abbe numbers were about a quarter too high, and absorption near the edge was often only half the measured."}, "notes": ["The onsets share the error of HSE06's gap. In our tests on 150 semiconductors to which it gave 1 to 4 eV, HSE06 missed the measured gap by 0.3 eV on average, and was up to about 1 eV too narrow in ionic ones."], "caution": "Some of these results are doubtful; see the notes after them.", "values": {"refractive_index_at_long_wavelengths": 2.82, "electronic_permittivity": 7.98, "refractive_index_at_589_nm": 2.98, "refractive_index_at_589_nm_by_polarisation": {"across c": 2.94, "along c": 3.06}, "birefringence_at_long_wavelengths": 0.107, "birefringence_at_589_nm": 0.122, "abbe_number": null, "onset_of_direct_absorption_at_1_per_μm_eV": 3.56, "onset_above_band_gap_eV": 2.09, "onset_of_direct_absorption_at_10_per_μm_eV": 3.72, "direct_absorption_at_589_nm_per_μm": 0, "efficiency_of_an_ideal_solar_cell_0.5_μm_thick_by_direct_absorption_percent": 0.7}, "structure": {"cell": {"a": 3.616, "c": 13.185}, "sites": [["Hf", "4f", "1/3", "2/3", 0.0981], ["N", "4f", "1/3", "2/3", 0.5659], ["Se", "2b", 0, 0, 0.25]], "relaxed_in": "r²SCAN", "starting_structure": "a calculated one from the Open Quantum Materials Database"}, "ground_state": {"method": "r²SCAN", "program": "our DFT code", "energy_above_hull_meV_per_atom": 0, "magnetic_order": "none"}, "notes_on_the_results": {"notes": ["Every transition is moved up by 0.64 eV, which makes the least direct gap 2.84 eV, as in HSE06. The band gap in HSE06 is 1.47 eV, and without phonons nothing is absorbed between the two.", "The transition across r²SCAN's least direct gap, at K, is weak: its Kane energy 2|p|²/m is 0.08 eV, as a mean over polarisations (0.00 across c and 0.24 along c). The first transition at that point whose mean Kane energy is 1 eV or more lies 1.89 eV higher.", "Direct absorption that is under 1 per μm, but can still matter in a thick piece, begins at the least direct gap of 2.84 eV.", "Some polarisation reaches 1 per μm at 3.54 eV, and at 3.67 eV all of them do, a spread of 0.13 eV. By axis, it is first reached at 3.54 eV across c and 3.67 eV along c.", "Up to 10 eV, the mean ε₂, smoothed, has peaks of 13 at 5.2 eV and 11 at 7.9 eV.", "The mean index rises by 0.1310 from 656 to 486 nm, for an Abbe number of 15.1, which doesn't count, since with phonons the crystal would absorb some of that light across its indirect gap.", "Sunlight (AM1.5G) offers 30.1 mA/cm² above the band gap of 1.47 eV, of which a film 500 nm thick on a mirror, with no reflection at its front, absorbs 0.7 by direct transitions. With only the radiative loss of a perfect absorber with that gap, a film's efficiency would be 0.7%. With so indirect a gap a real film also absorbs with a phonon's help, as silicon does, and could be far more efficient.", "Spin–orbit coupling, which is left out, narrows the band gap by 0.05 eV, but hardly changes the least direct one.", "The remaining notes are on the crystal's structure and ground state.", "An estimate puts this formula's other structure higher. It rests on a stored DFT result in VASP's r²SCAN+rVV10, shifted by a fit to the scale of our DFT code's r²SCAN. Only the shift depends on a structure that a learned potential relaxed.", "At its size, the gap in r²SCAN is typically 20 to 40% too narrow, by our tests, and can be under half the real one."]}, "run_times": {"this_property": ["Our DFT code, HSE06 single point with band energies (10 atoms, 128 k-points, bands at 2 k-points): 23 s on 16 vCPUs (AMD EPYC).", "Our DFT code, r²SCAN single point with independent-particle optics, 2 runs (10 atoms, 192 k-points): 10 s (1 k-point for the optics, 36 empty bands) and 9.8 min (52 empty bands) on 4 vCPUs (AMD EPYC).", "Together these used 46 vCPU-minutes."]}}